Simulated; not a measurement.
{"material": "amorphous Al₀.₈B₀.₂O₁.₀₉N₀.₂₇ on GaN", "family": "amorphous insulators on GaN and silicon carbide", "design": {"channel": "GaN", "host": "Al", "guest": "B", "share": 0.2, "nitrogen": 0.2}, "what": "one periodic stack of amorphous Al₀.₈B₀.₂O₁.₀₉N₀.₂₇ and GaN(0001), with two interfaces", "formula": "Al48Ga120B12H18N138O72", "method": "Quenched from the melt with the learned potential PET-MAD, and partly relaxed in r²SCAN with the channel's inner planes held. The barriers use this stack's line-up, HSE06 edges for the channel, and dielectric-dependent PBE0 edges for the vibrating glass. The channel is two mirrored halves, whose backs are capped with hydrogen and face each other across a gap.", "check_against_measurements": {"summary": "Barriers for holes were compared with 18 photoemission values from three groups, mostly of simple oxides on GaN. A change of insulator within one group's values was 0.63 eV off, against 1.03 eV for predicting no change, but among the metal oxides alone it was hardly better than predicting no change. Barriers for electrons failed the same check (1.6 eV off, no better than no change), and oxynitrides, the interface's own dipole and the other properties are unchecked.", "properties": {"barrier for holes": {"bar": "missed, with an error in a change of 0.63 eV, where 0.5 was allowed and predicting no change gives 1.03", "least_change_taken_as_resolved": "0.65 eV"}}, "failed": {"barrier for electrons": "an error in a change of 1.63 eV, against a bar of 0.50 and 1.60 for predicting no change"}}, "known_limit": "Against 12 measured cases on GaN and SiC, ten of this method's conduction edges were within about 0.8 eV, as often high as low. MgO's was about 3 eV too low, and that of an oxide of Al and Ti 1.5 eV too high. So a change in the barrier for electrons between insulators was no better than predicting none.", "caveats": ["By our own rule, a cell is partly crystallised if its cations' strongest Bragg peak is over half a perfect crystal's. Glassy ones have 0.15 to 0.4 of it, and some lie between.", "The hybrid's gaps of these glasses can miss those of real films by about 2 eV either way. Silica's is 9.9 eV against a measured 8.9 (Afanas'ev and Stesmans, 2000), and MgO's barriers on GaN are 2.3 eV for holes and 0.1 for electrons, against a measured 1.2 and 2.8 (Supardan and colleagues, 2019)."], "against_photoemission": "This very pair wasn't compared. In the check's Al₂O₃ on GaN, the insulator's conduction edge over the channel's valence edge is 0.13 eV above the median of 3 series of measurements (whose values span 0.8 eV), and the barrier for holes is within 0.1 eV of the median of 2 series of measurements (whose values span 0.8 eV). Nitrogen moves the valence edge, and this design may miss by another amount.", "quench_ps": 13.8, "partly_crystallised": false, "strongest_bragg_peak_of_the_cations": 0.18, "barriers_ev": {"electrons": 2.908, "holes": 0.372}, "r2scan_gap_at_one_k_point_ev": 0.743, "largest_force_left_ev_angstrom": 0.097, "structure_from_learned_potential": {"lattice_angstrom": [[9.567, 5.524, 0.0], [-9.567, 5.524, 0.0], [0.0, 0.0, 47.716]], "sites_fractional": [["Ga", 0.9832, 0.4872, 0.5949], ["Ga", 0.1646, 0.8274, 0.5855], ["Ga", 0.0003, 0.0025, 0.5827], ["Ga", 0.1658, 0.338, 0.591], ["Ga", 0.3367, 0.6686, 0.5913], ["Ga", 0.3273, 0.1725, 0.5892], ["Ga", 0.4964, 0.4997, 0.5864], ["Ga", 0.6706, 0.8354, 0.5828], ["Ga", 0.5081, 0.0003, 0.5876], ["Ga", 0.6594, 0.3237, 0.5869], ["Ga", 0.8306, 0.6657, 0.5861], ["Ga", 0.8349, 0.1649, 0.5874], ["N", 0.1621, 0.6565, 0.577], ["N", 0.3351, 0.0032, 0.5772], ["N", 0.1645, 0.1719, 0.574], ["N", 0.3302, 0.5011, 0.5754], ["N", 0.4988, 0.8307, 0.5739], ["N", 0.4961, 0.3321, 0.5745], ["N", 0.6655, 0.6649, 0.5733], ["N", 0.834, 0.0001, 0.5708], ["N", 0.6696, 0.1643, 0.5732], ["N", 0.8278, 0.4967, 0.5759], ["N", 0.9996, 0.8319, 0.5734], ["N", 0.0003, 0.3362, 0.5756], ["Ga", 0.1655, 0.6624, 0.535], ["Ga", 0.3342, 0.0015, 0.5342], ["Ga", 0.1674, 0.1693, 0.5332], ["Ga", 0.3317, 0.5, 0.5342], ["Ga", 0.4983, 0.8323, 0.5331], ["Ga", 0.4996, 0.3331, 0.5335], ["Ga", 0.6665, 0.6658, 0.5325], ["Ga", 0.8334, 0.0012, 0.5314], ["Ga", 0.6678, 0.1662, 0.533], ["Ga", 0.8342, 0.499, 0.5343], ["Ga", 0.9998, 0.8326, 0.5324], ["Ga", 0.0008, 0.3347, 0.5348], ["N", 0.0, 0.5, 0.5202], ["N", 0.1667, 0.8333, 0.5202], ["N", 0.0, 0.0, 0.5202], ["N", 0.1667, 0.3333, 0.5202], ["N", 0.3333, 0.6667, 0.5202], ["N", 0.3333, 0.1667, 0.5202], ["N", 0.5, 0.5, 0.5202], ["N", 0.6667, 0.8333, 0.5202], ["N", 0.5, 0.0, 0.5202], ["N", 0.6667, 0.3333, 0.5202], ["N", 0.8333, 0.6667, 0.5202], ["N", 0.8333, 0.1667, 0.5202], ["Ga", 0.0, 0.5, 0.4792], ["Ga", 0.1667, 0.8333, 0.4792], ["Ga", 0.0, 0.0, 0.4792], ["Ga", 0.1667, 0.3333, 0.4792], ["Ga", 0.3333, 0.6667, 0.4792], ["Ga", 0.3333, 0.1667, 0.4792], ["Ga", 0.5, 0.5, 0.4792], ["Ga", 0.6667, 0.8333, 0.4792], ["Ga", 0.5, 0.0, 0.4792], ["Ga", 0.6667, 0.3333, 0.4792], ["Ga", 0.8333, 0.6667, 0.4792], ["Ga", 0.8333, 0.1667, 0.4792], ["N", 0.1667, 0.6667, 0.4657], ["N", 0.3333, 1.0, 0.4657], ["N", 0.1667, 0.1667, 0.4657], ["N", 0.3333, 0.5, 0.4657], ["N", 0.5, 0.8333, 0.4657], ["N", 0.5, 0.3333, 0.4657], ["N", 0.6667, 0.6667, 0.4657], ["N", 0.8333, 1.0, 0.4657], ["N", 0.6667, 0.1667, 0.4657], ["N", 0.8333, 0.5, 0.4657], ["N", 0.0, 0.8333, 0.4657], ["N", 1.0, 0.3333, 0.4657], ["Ga", 0.1667, 0.6667, 0.4247], ["Ga", 0.3333, 1.0, 0.4247], ["Ga", 0.1667, 0.1667, 0.4247], ["Ga", 0.3333, 0.5, 0.4247], ["Ga", 0.5, 0.8333, 0.4247], ["Ga", 0.5, 0.3333, 0.4247], ["Ga", 0.6667, 0.6667, 0.4247], ["Ga", 0.8333, 1.0, 0.4247], ["Ga", 0.6667, 0.1667, 0.4247], ["Ga", 0.8333, 0.5, 0.4247], ["Ga", 0.0, 0.8333, 0.4247], ["Ga", 1.0, 0.3333, 0.4247], ["N", 0.0, 0.5, 0.4113], ["N", 0.1667, 0.8333, 0.4113], ["N", 0.0, 0.0, 0.4113], ["N", 0.1667, 0.3333, 0.4113], ["N", 0.3333, 0.6667, 0.4113], ["N", 0.3333, 0.1667, 0.4113], ["N", 0.5, 0.5, 0.4113], ["N", 0.6667, 0.8333, 0.4113], ["N", 0.5, 0.0, 0.4113], ["N", 0.6667, 0.3333, 0.4113], ["N", 0.8333, 0.6667, 0.4113], ["N", 0.8333, 0.1667, 0.4113], ["Ga", 0.0, 0.5, 0.3703], ["Ga", 0.1667, 0.8333, 0.3703], ["Ga", 0.0, 0.0, 0.3703], ["Ga", 0.1667, 0.3333, 0.3703], ["Ga", 0.3333, 0.6667, 0.3703], ["Ga", 0.3333, 0.1667, 0.3703], ["Ga", 0.5, 0.5, 0.3703], ["Ga", 0.6667, 0.8333, 0.3703], ["Ga", 0.5, 0.0, 0.3703], ["Ga", 0.6667, 0.3333, 0.3703], ["Ga", 0.8333, 0.6667, 0.3703], ["Ga", 0.8333, 0.1667, 0.3703], ["N", 0.1667, 0.6667, 0.3569], ["N", 0.3333, 1.0, 0.3569], ["N", 0.1667, 0.1667, 0.3569], ["N", 0.3333, 0.5, 0.3569], ["N", 0.5, 0.8333, 0.3569], ["N", 0.5, 0.3333, 0.3569], ["N", 0.6667, 0.6667, 0.3569], ["N", 0.8333, 1.0, 0.3569], ["N", 0.6667, 0.1667, 0.3569], ["N", 0.8333, 0.5, 0.3569], ["N", 0.0, 0.8333, 0.3569], ["N", 1.0, 0.3333, 0.3569], ["H", 0.3333, 1.0, 0.3355], ["H", 0.1667, 0.1667, 0.3355], ["H", 0.3333, 0.5, 0.3355], ["H", 0.5, 0.8333, 0.3355], ["H", 0.6667, 0.6667, 0.3355], ["H", 0.6667, 0.1667, 0.3355], ["H", 0.8333, 0.5, 0.3355], ["H", 0.0, 0.8333, 0.3355], ["H", 1.0, 0.3333, 0.3355], ["Ga", 0.0045, 0.5052, 0.0015], ["Ga", 0.1745, 0.8426, 0.0013], ["Ga", 0.0143, 0.0081, 0.0021], ["Ga", 0.1762, 0.3427, 0.9991], ["Ga", 0.3419, 0.6768, 0.9996], ["Ga", 0.3411, 0.1739, 0.9984], ["Ga", 0.5007, 0.5068, 0.9999], ["Ga", 0.6803, 0.8423, 0.0017], ["Ga", 0.5108, 0.0078, 0.001], ["Ga", 0.675, 0.3353, 0.9997], ["Ga", 0.837, 0.668, 0.0033], ["Ga", 0.8428, 0.1711, 0.0004], ["N", 0.1733, 0.6737, 0.0134], ["N", 0.343, 0.0064, 0.0134], ["N", 0.1765, 0.1766, 0.0139], ["N", 0.3398, 0.5105, 0.0142], ["N", 0.5109, 0.84, 0.0131], ["N", 0.5076, 0.3413, 0.0118], ["N", 0.67, 0.6707, 0.014], ["N", 0.8454, 0.0074, 0.0141], ["N", 0.6755, 0.1692, 0.0144], ["N", 0.8388, 0.5036, 0.0151], ["N", 0.0052, 0.8366, 0.014], ["N", 0.0057, 0.3385, 0.0127], ["Ga", 0.1678, 0.6675, 0.0545], ["Ga", 0.335, 0.0015, 0.0544], ["Ga", 0.1689, 0.169, 0.0544], ["Ga", 0.3341, 0.5012, 0.0545], ["Ga", 0.5009, 0.8338, 0.0544], ["Ga", 0.5009, 0.3343, 0.0536], ["Ga", 0.666, 0.6664, 0.0549], ["Ga", 0.8349, 0.0013, 0.055], ["Ga", 0.6679, 0.1671, 0.0548], ["Ga", 0.8336, 0.4995, 0.0552], ["Ga", 0.0008, 0.8337, 0.0551], ["Ga", 0.001, 0.3338, 0.0542], ["N", 0.0, 0.5, 0.0678], ["N", 0.1667, 0.8333, 0.0678], ["N", 0.0, 0.0, 0.0678], ["N", 0.1667, 0.3333, 0.0678], ["N", 0.3333, 0.6667, 0.0678], ["N", 0.3333, 0.1667, 0.0678], ["N", 0.5, 0.5, 0.0678], ["N", 0.6667, 0.8333, 0.0678], ["N", 0.5, 0.0, 0.0678], ["N", 0.6667, 0.3333, 0.0678], ["N", 0.8333, 0.6667, 0.0678], ["N", 0.8333, 0.1667, 0.0678], ["Ga", 0.0, 0.5, 0.1089], ["Ga", 0.1667, 0.8333, 0.1089], ["Ga", 0.0, 0.0, 0.1089], ["Ga", 0.1667, 0.3333, 0.1089], ["Ga", 0.3333, 0.6667, 0.1089], ["Ga", 0.3333, 0.1667, 0.1089], ["Ga", 0.5, 0.5, 0.1089], ["Ga", 0.6667, 0.8333, 0.1089], ["Ga", 0.5, 0.0, 0.1089], ["Ga", 0.6667, 0.3333, 0.1089], ["Ga", 0.8333, 0.6667, 0.1089], ["Ga", 0.8333, 0.1667, 0.1089], ["N", 0.1667, 0.6667, 0.1223], ["N", 0.3333, 1.0, 0.1223], ["N", 0.1667, 0.1667, 0.1223], ["N", 0.3333, 0.5, 0.1223], ["N", 0.5, 0.8333, 0.1223], ["N", 0.5, 0.3333, 0.1223], ["N", 0.6667, 0.6667, 0.1223], ["N", 0.8333, 1.0, 0.1223], ["N", 0.6667, 0.1667, 0.1223], ["N", 0.8333, 0.5, 0.1223], ["N", 0.0, 0.8333, 0.1223], ["N", 1.0, 0.3333, 0.1223], ["Ga", 0.1667, 0.6667, 0.1633], ["Ga", 0.3333, 1.0, 0.1633], ["Ga", 0.1667, 0.1667, 0.1633], ["Ga", 0.3333, 0.5, 0.1633], ["Ga", 0.5, 0.8333, 0.1633], ["Ga", 0.5, 0.3333, 0.1633], ["Ga", 0.6667, 0.6667, 0.1633], ["Ga", 0.8333, 1.0, 0.1633], ["Ga", 0.6667, 0.1667, 0.1633], ["Ga", 0.8333, 0.5, 0.1633], ["Ga", 0.0, 0.8333, 0.1633], ["Ga", 1.0, 0.3333, 0.1633], ["N", 0.0, 0.5, 0.1767], ["N", 0.1667, 0.8333, 0.1767], ["N", 0.0, 0.0, 0.1767], ["N", 0.1667, 0.3333, 0.1767], ["N", 0.3333, 0.6667, 0.1767], ["N", 0.3333, 0.1667, 0.1767], ["N", 0.5, 0.5, 0.1767], ["N", 0.6667, 0.8333, 0.1767], ["N", 0.5, 0.0, 0.1767], ["N", 0.6667, 0.3333, 0.1767], ["N", 0.8333, 0.6667, 0.1767], ["N", 0.8333, 0.1667, 0.1767], ["Ga", 0.0, 0.5, 0.2177], ["Ga", 0.1667, 0.8333, 0.2177], ["Ga", 0.0, 0.0, 0.2177], ["Ga", 0.1667, 0.3333, 0.2177], ["Ga", 0.3333, 0.6667, 0.2177], ["Ga", 0.3333, 0.1667, 0.2177], ["Ga", 0.5, 0.5, 0.2177], ["Ga", 0.6667, 0.8333, 0.2177], ["Ga", 0.5, 0.0, 0.2177], ["Ga", 0.6667, 0.3333, 0.2177], ["Ga", 0.8333, 0.6667, 0.2177], ["Ga", 0.8333, 0.1667, 0.2177], ["N", 0.1667, 0.6667, 0.2311], ["N", 0.3333, 1.0, 0.2311], ["N", 0.1667, 0.1667, 0.2311], ["N", 0.3333, 0.5, 0.2311], ["N", 0.5, 0.8333, 0.2311], ["N", 0.5, 0.3333, 0.2311], ["N", 0.6667, 0.6667, 0.2311], ["N", 0.8333, 1.0, 0.2311], ["N", 0.6667, 0.1667, 0.2311], ["N", 0.8333, 0.5, 0.2311], ["N", 0.0, 0.8333, 0.2311], ["N", 1.0, 0.3333, 0.2311], ["H", 0.3333, 1.0, 0.2525], ["H", 0.1667, 0.1667, 0.2525], ["H", 0.3333, 0.5, 0.2525], ["H", 0.5, 0.8333, 0.2525], ["H", 0.6667, 0.6667, 0.2525], ["H", 0.6667, 0.1667, 0.2525], ["H", 0.8333, 0.5, 0.2525], ["H", 0.0, 0.8333, 0.2525], ["H", 1.0, 0.3333, 0.2525], ["O", 0.2078, 0.8752, 0.8656], ["Al", 0.88, 0.0044, 0.9472], ["O", 0.7162, 0.8793, 0.6221], ["Al", 0.5859, 0.0217, 0.8974], ["N", 0.7239, 0.3298, 0.9628], ["Al", 0.5235, 0.3733, 0.6795], ["N", 0.5734, 0.766, 0.728], ["O", 0.2018, 0.0505, 0.8279], ["B", 0.3441, 0.2642, 0.6492], ["O", 0.7594, 0.1109, 0.7231], ["O", 0.569, 0.8781, 0.8194], ["B", 0.9152, 0.9611, 0.8861], ["O", 0.1704, 0.397, 0.6303], ["Al", 0.1662, 0.6912, 0.9499], ["N", 0.9192, 0.4246, 0.6332], ["Al", 0.4631, 0.7876, 0.8493], ["N", 0.8134, 0.5127, 0.9117], ["Al", 0.5224, 0.1672, 0.7773], ["O", 0.2904, 0.5334, 0.9107], ["Al", 0.7901, 0.1587, 0.7573], ["O", 0.1117, 0.3318, 0.7116], ["Al", 0.6611, 0.6142, 0.6434], ["Al", 0.7331, 0.9903, 0.8411], ["Al", 0.2164, 0.9115, 0.686], ["Al", 0.5489, 0.4292, 0.7455], ["O", 0.8774, 0.0858, 0.7773], ["O", 0.6557, 0.118, 0.7817], ["Al", 0.2667, 0.0238, 0.7407], ["Al", 0.5093, 0.1108, 0.6473], ["Al", 0.3271, 0.5273, 0.9454], ["Al", 0.187, 0.5724, 0.89], ["O", 0.381, 0.4147, 0.7356], ["N", 0.2866, 0.706, 0.8634], ["N", 0.528, 0.3526, 0.8306], ["O", 0.8065, 0.5223, 0.8025], ["O", 0.8273, 0.6903, 0.6262], ["O", 0.184, 0.7299, 0.6775], ["Al", 0.2641, 0.3084, 0.769], ["O", 0.699, 0.591, 0.7496], ["B", 0.2382, 0.7881, 0.8487], ["N", 0.1097, 0.8674, 0.7202], ["Al", 0.1143, 0.7408, 0.7445], ["Al", 0.7197, 0.7547, 0.7425], ["O", 0.4332, 0.2194, 0.6583], ["O", 0.9349, 0.2256, 0.6775], ["O", 0.5464, 0.9954, 0.6256], ["B", 0.8508, 0.9483, 0.7886], ["O", 0.471, 0.0996, 0.7437], ["O", 0.0065, 0.8059, 0.8095], ["O", 0.7795, 0.3858, 0.8563], ["Al", 0.8358, 0.5017, 0.9504], ["O", 0.4154, 0.0327, 0.801], ["O", 0.5834, 0.9694, 0.864], ["O", 0.7951, 0.6274, 0.9646], ["Al", 0.5091, 0.9429, 0.7923], ["N", 0.7546, 0.6593, 0.8437], ["O", 0.3852, 0.8154, 0.7189], ["O", 0.4175, 0.9403, 0.9137], ["Al", 0.2016, 0.0422, 0.87], ["O", 0.1949, 0.9898, 0.9096], ["Al", 0.1802, 0.0116, 0.9461], ["Al", 0.9165, 0.8447, 0.835], ["N", 0.8798, 0.1373, 0.6243], ["O", 0.2414, 0.1455, 0.7592], ["O", 0.0229, 0.0903, 0.701], ["B", 0.6419, 0.6663, 0.8508], ["O", 0.136, 0.5907, 0.7306], ["O", 0.0023, 0.4293, 0.8794], ["B", 0.8538, 0.0004, 0.6249], ["O", 0.9339, 0.0032, 0.9129], ["O", 0.5006, 0.5607, 0.9605], ["Al", 0.7186, 0.4794, 0.8342], ["Al", 0.2571, 0.6693, 0.7023], ["Al", 0.648, 0.7864, 0.8935], ["O", 0.0266, 0.006, 0.9627], ["Al", 0.2588, 0.7817, 0.644], ["O", 0.8564, 0.1788, 0.8395], ["O", 0.1996, 0.3838, 0.9627], ["N", 0.6434, 0.202, 0.6769], ["O", 0.7153, 0.1953, 0.9091], ["Al", 0.4692, 0.8624, 0.9414], ["O", 0.6047, 0.8834, 0.9172], ["O", 0.7321, 0.8468, 0.9626], ["O", 0.5578, 0.0166, 0.9618], ["O", 0.2828, 0.223, 0.624], ["O", 0.3872, 0.4024, 0.7961], ["B", 0.4759, 0.8046, 0.7381], ["O", 0.5987, 0.7025, 0.6641], ["Al", 0.9915, 0.9163, 0.7032], ["Al", 0.5642, 0.8544, 0.6422], ["N", 0.8628, 0.9645, 0.819], ["O", 0.134, 0.2184, 0.8127], ["O", 0.9721, 0.628, 0.7652], ["B", 0.484, 0.3655, 0.8004], ["O", 0.1242, 0.7953, 0.6239], ["O", 0.3232, 0.1478, 0.9614], ["O", 0.501, 0.5324, 0.6244], ["Al", 0.9126, 0.4683, 0.7842], ["O", 0.0083, 0.5527, 0.9627], ["Al", 0.8222, 0.3761, 0.892], ["O", 0.56, 0.3462, 0.7135], ["O", 0.3058, 0.559, 0.6857], ["O", 0.9952, 0.9259, 0.8695], ["Al", 0.9227, 0.3607, 0.8445], ["O", 0.1525, 0.6904, 0.9133], ["O", 0.1718, 0.8492, 0.961], ["O", 0.8966, 0.3487, 0.7563], ["O", 0.8103, 0.8173, 0.7075], ["O", 0.9782, 0.4078, 0.811], ["N", 0.707, 0.6804, 0.9124], ["O", 0.2162, 0.8821, 0.7674], ["O", 0.3448, 0.9567, 0.656], ["N", 0.8298, 0.8336, 0.7729], ["Al", 0.6761, 0.6751, 0.9504], ["B", 0.1744, 0.1606, 0.8331], ["Al", 0.9613, 0.1704, 0.8102], ["Al", 0.7089, 0.1764, 0.9483], ["O", 0.3341, 0.0724, 0.703], ["Al", 0.5165, 0.1658, 0.7096], ["B", 0.0206, 0.207, 0.6973], ["O", 0.6576, 0.9475, 0.6739], ["O", 0.9635, 0.9686, 0.6227], ["O", 0.8412, 0.1358, 0.9596], ["O", 0.6802, 0.4824, 0.6615], ["Al", 0.987, 0.3072, 0.6417], ["N", 0.3576, 0.3746, 0.6692], ["O", 0.1416, 0.3612, 0.7671], ["B", 0.7603, 0.5968, 0.9085], ["Al", 0.2454, 0.8644, 0.9008], ["B", 0.4598, 0.2511, 0.8494], ["Al", 0.3448, 0.5246, 0.6483], ["Al", 0.7466, 0.1215, 0.6875], ["O", 0.1804, 0.1889, 0.8609], ["O", 0.2415, 0.798, 0.8211], ["Al", 0.0711, 0.4136, 0.742], ["O", 0.6176, 0.2661, 0.6235], ["O", 0.4051, 0.1592, 0.8684], ["N", 0.5477, 0.6912, 0.8624], ["Al", 0.2123, 0.9235, 0.8033], ["N", 0.3707, 0.7043, 0.6323], ["O", 0.0558, 0.8984, 0.6694], ["O", 0.7868, 0.9314, 0.8744], ["Al", 0.872, 0.6934, 0.783], ["Al", 0.9941, 0.8332, 0.6366], ["N", 0.3366, 0.7008, 0.9591], ["Al", 0.299, 0.4125, 0.7037], ["O", 0.465, 0.8277, 0.7656], ["Al", 0.7463, 0.3647, 0.6494], ["Al", 0.6547, 0.8097, 0.6943], ["N", 0.5494, 0.3384, 0.7777]]}, "structure_after_r2scan": {"lattice_angstrom": [[9.567, 5.524, 0.0], [-9.567, 5.524, 0.0], [0.0, 0.0, 47.716]], "sites_fractional": [["Ga", 0.9793, 0.4845, 0.5952], ["Ga", 0.1624, 0.8262, 0.5857], ["Ga", 0.9987, 0.001, 0.5832], ["Ga", 0.1639, 0.3362, 0.5915], ["Ga", 0.3346, 0.6673, 0.5914], ["Ga", 0.326, 0.1726, 0.5893], ["Ga", 0.4942, 0.4986, 0.5866], ["Ga", 0.6687, 0.8345, 0.5831], ["Ga", 0.5066, 0.9992, 0.588], ["Ga", 0.6576, 0.322, 0.5871], ["Ga", 0.8276, 0.664, 0.5865], ["Ga", 0.8337, 0.1639, 0.5875], ["N", 0.1606, 0.6561, 0.5768], ["N", 0.3334, 0.0025, 0.5773], ["N", 0.1623, 0.1702, 0.5739], ["N", 0.3281, 0.4996, 0.5754], ["N", 0.4974, 0.8299, 0.5739], ["N", 0.4949, 0.3316, 0.5744], ["N", 0.6636, 0.6643, 0.5733], ["N", 0.8326, 0.9986, 0.5709], ["N", 0.6679, 0.163, 0.5732], ["N", 0.8255, 0.4956, 0.5759], ["N", 0.9971, 0.8302, 0.5735], ["N", 0.9989, 0.3354, 0.5756], ["Ga", 0.1653, 0.6622, 0.5353], ["Ga", 0.3341, 0.0014, 0.5345], ["Ga", 0.167, 0.1692, 0.5334], ["Ga", 0.3313, 0.4999, 0.5344], ["Ga", 0.4981, 0.8323, 0.5334], ["Ga", 0.4994, 0.3331, 0.5337], ["Ga", 0.6663, 0.6658, 0.5327], ["Ga", 0.8333, 0.0011, 0.5316], ["Ga", 0.6676, 0.166, 0.5332], ["Ga", 0.8339, 0.4989, 0.5345], ["Ga", 0.9995, 0.8325, 0.5327], ["Ga", 0.0008, 0.3347, 0.535], ["N", 0.0, 0.5, 0.5202], ["N", 0.1667, 0.8333, 0.5202], ["N", 0.0, 0.0, 0.5202], ["N", 0.1667, 0.3333, 0.5202], ["N", 0.3333, 0.6667, 0.5202], ["N", 0.3333, 0.1667, 0.5202], ["N", 0.5, 0.5, 0.5202], ["N", 0.6667, 0.8333, 0.5202], ["N", 0.5, 0.0, 0.5202], ["N", 0.6667, 0.3333, 0.5202], ["N", 0.8333, 0.6667, 0.5202], ["N", 0.8333, 0.1667, 0.5202], ["Ga", 0.0, 0.5, 0.4792], ["Ga", 0.1667, 0.8333, 0.4792], ["Ga", 0.0, 0.0, 0.4792], ["Ga", 0.1667, 0.3333, 0.4792], ["Ga", 0.3333, 0.6667, 0.4792], ["Ga", 0.3333, 0.1667, 0.4792], ["Ga", 0.5, 0.5, 0.4792], ["Ga", 0.6667, 0.8333, 0.4792], ["Ga", 0.5, 0.0, 0.4792], ["Ga", 0.6667, 0.3333, 0.4792], ["Ga", 0.8333, 0.6667, 0.4792], ["Ga", 0.8333, 0.1667, 0.4792], ["N", 0.1667, 0.6667, 0.4657], ["N", 0.3333, 1.0, 0.4657], ["N", 0.1667, 0.1667, 0.4657], ["N", 0.3333, 0.5, 0.4657], ["N", 0.5, 0.8333, 0.4657], ["N", 0.5, 0.3333, 0.4657], ["N", 0.6667, 0.6667, 0.4657], ["N", 0.8333, 1.0, 0.4657], ["N", 0.6667, 0.1667, 0.4657], ["N", 0.8333, 0.5, 0.4657], ["N", 0.0, 0.8333, 0.4657], ["N", 1.0, 0.3333, 0.4657], ["Ga", 0.1667, 0.6667, 0.4247], ["Ga", 0.3333, 1.0, 0.4247], ["Ga", 0.1667, 0.1667, 0.4247], ["Ga", 0.3333, 0.5, 0.4247], ["Ga", 0.5, 0.8333, 0.4247], ["Ga", 0.5, 0.3333, 0.4247], ["Ga", 0.6667, 0.6667, 0.4247], ["Ga", 0.8333, 1.0, 0.4247], ["Ga", 0.6667, 0.1667, 0.4247], ["Ga", 0.8333, 0.5, 0.4247], ["Ga", 0.0, 0.8333, 0.4247], ["Ga", 1.0, 0.3333, 0.4247], ["N", 0.0, 0.5, 0.4113], ["N", 0.1667, 0.8333, 0.4113], ["N", 0.0, 0.0, 0.4113], ["N", 0.1667, 0.3333, 0.4113], ["N", 0.3333, 0.6667, 0.4113], ["N", 0.3333, 0.1667, 0.4113], ["N", 0.5, 0.5, 0.4113], ["N", 0.6667, 0.8333, 0.4113], ["N", 0.5, 0.0, 0.4113], ["N", 0.6667, 0.3333, 0.4113], ["N", 0.8333, 0.6667, 0.4113], ["N", 0.8333, 0.1667, 0.4113], ["Ga", 0.0, 0.5, 0.3703], ["Ga", 0.1667, 0.8333, 0.3703], ["Ga", 0.0, 0.0, 0.3703], ["Ga", 0.1667, 0.3333, 0.3703], ["Ga", 0.3333, 0.6667, 0.3703], ["Ga", 0.3333, 0.1667, 0.3703], ["Ga", 0.5, 0.5, 0.3703], ["Ga", 0.6667, 0.8333, 0.3703], ["Ga", 0.5, 0.0, 0.3703], ["Ga", 0.6667, 0.3333, 0.3703], ["Ga", 0.8333, 0.6667, 0.3703], ["Ga", 0.8333, 0.1667, 0.3703], ["N", 0.1667, 0.6667, 0.3569], ["N", 0.3333, 1.0, 0.3569], ["N", 0.1667, 0.1667, 0.3569], ["N", 0.3333, 0.5, 0.3569], ["N", 0.5, 0.8333, 0.3569], ["N", 0.5, 0.3333, 0.3569], ["N", 0.6667, 0.6667, 0.3569], ["N", 0.8333, 1.0, 0.3569], ["N", 0.6667, 0.1667, 0.3569], ["N", 0.8333, 0.5, 0.3569], ["N", 0.0, 0.8333, 0.3569], ["N", 1.0, 0.3333, 0.3569], ["H", 0.3333, 1.0, 0.3355], ["H", 0.1667, 0.1667, 0.3355], ["H", 0.3333, 0.5, 0.3355], ["H", 0.5, 0.8333, 0.3355], ["H", 0.6667, 0.6667, 0.3355], ["H", 0.6667, 0.1667, 0.3355], ["H", 0.8333, 0.5, 0.3355], ["H", 0.0, 0.8333, 0.3355], ["H", 1.0, 0.3333, 0.3355], ["Ga", 0.9991, 0.5011, 0.0014], ["Ga", 0.1699, 0.8385, 0.0009], ["Ga", 0.0096, 0.0043, 0.0014], ["Ga", 0.1714, 0.3384, 0.9992], ["Ga", 0.3365, 0.6722, 0.9994], ["Ga", 0.3359, 0.1691, 0.9978], ["Ga", 0.4962, 0.5033, 0.9997], ["Ga", 0.6762, 0.8384, 0.0013], ["Ga", 0.5061, 0.0032, 0.0007], ["Ga", 0.6704, 0.3305, 0.9994], ["Ga", 0.8322, 0.6641, 0.0028], ["Ga", 0.838, 0.1674, 0.9997], ["N", 0.1686, 0.6699, 0.0135], ["N", 0.3388, 0.0023, 0.0133], ["N", 0.1721, 0.1723, 0.0137], ["N", 0.3356, 0.5067, 0.0142], ["N", 0.5067, 0.8358, 0.013], ["N", 0.5028, 0.3372, 0.0115], ["N", 0.6661, 0.6674, 0.014], ["N", 0.8415, 0.004, 0.0138], ["N", 0.6712, 0.1648, 0.0144], ["N", 0.834, 0.4999, 0.015], ["N", 0.0009, 0.8331, 0.0138], ["N", 0.001, 0.3347, 0.0127], ["Ga", 0.1672, 0.6672, 0.0544], ["Ga", 0.3345, 0.001, 0.0542], ["Ga", 0.1682, 0.1683, 0.0542], ["Ga", 0.3336, 0.5009, 0.0544], ["Ga", 0.5005, 0.8334, 0.0542], ["Ga", 0.5001, 0.3337, 0.0533], ["Ga", 0.6656, 0.6662, 0.0548], ["Ga", 0.8346, 0.0011, 0.0547], ["Ga", 0.6674, 0.1665, 0.0547], ["Ga", 0.8331, 0.4993, 0.0551], ["Ga", 0.0003, 0.8334, 0.0548], ["Ga", 0.0002, 0.3331, 0.054], ["N", 0.0, 0.5, 0.0678], ["N", 0.1667, 0.8333, 0.0678], ["N", 0.0, 0.0, 0.0678], ["N", 0.1667, 0.3333, 0.0678], ["N", 0.3333, 0.6667, 0.0678], ["N", 0.3333, 0.1667, 0.0678], ["N", 0.5, 0.5, 0.0678], ["N", 0.6667, 0.8333, 0.0678], ["N", 0.5, 0.0, 0.0678], ["N", 0.6667, 0.3333, 0.0678], ["N", 0.8333, 0.6667, 0.0678], ["N", 0.8333, 0.1667, 0.0678], ["Ga", 0.0, 0.5, 0.1089], ["Ga", 0.1667, 0.8333, 0.1089], ["Ga", 0.0, 0.0, 0.1089], ["Ga", 0.1667, 0.3333, 0.1089], ["Ga", 0.3333, 0.6667, 0.1089], ["Ga", 0.3333, 0.1667, 0.1089], ["Ga", 0.5, 0.5, 0.1089], ["Ga", 0.6667, 0.8333, 0.1089], ["Ga", 0.5, 0.0, 0.1089], ["Ga", 0.6667, 0.3333, 0.1089], ["Ga", 0.8333, 0.6667, 0.1089], ["Ga", 0.8333, 0.1667, 0.1089], ["N", 0.1667, 0.6667, 0.1223], ["N", 0.3333, 1.0, 0.1223], ["N", 0.1667, 0.1667, 0.1223], ["N", 0.3333, 0.5, 0.1223], ["N", 0.5, 0.8333, 0.1223], ["N", 0.5, 0.3333, 0.1223], ["N", 0.6667, 0.6667, 0.1223], ["N", 0.8333, 1.0, 0.1223], ["N", 0.6667, 0.1667, 0.1223], ["N", 0.8333, 0.5, 0.1223], ["N", 0.0, 0.8333, 0.1223], ["N", 1.0, 0.3333, 0.1223], ["Ga", 0.1667, 0.6667, 0.1633], ["Ga", 0.3333, 1.0, 0.1633], ["Ga", 0.1667, 0.1667, 0.1633], ["Ga", 0.3333, 0.5, 0.1633], ["Ga", 0.5, 0.8333, 0.1633], ["Ga", 0.5, 0.3333, 0.1633], ["Ga", 0.6667, 0.6667, 0.1633], ["Ga", 0.8333, 1.0, 0.1633], ["Ga", 0.6667, 0.1667, 0.1633], ["Ga", 0.8333, 0.5, 0.1633], ["Ga", 0.0, 0.8333, 0.1633], ["Ga", 1.0, 0.3333, 0.1633], ["N", 0.0, 0.5, 0.1767], ["N", 0.1667, 0.8333, 0.1767], ["N", 0.0, 0.0, 0.1767], ["N", 0.1667, 0.3333, 0.1767], ["N", 0.3333, 0.6667, 0.1767], ["N", 0.3333, 0.1667, 0.1767], ["N", 0.5, 0.5, 0.1767], ["N", 0.6667, 0.8333, 0.1767], ["N", 0.5, 0.0, 0.1767], ["N", 0.6667, 0.3333, 0.1767], ["N", 0.8333, 0.6667, 0.1767], ["N", 0.8333, 0.1667, 0.1767], ["Ga", 0.0, 0.5, 0.2177], ["Ga", 0.1667, 0.8333, 0.2177], ["Ga", 0.0, 0.0, 0.2177], ["Ga", 0.1667, 0.3333, 0.2177], ["Ga", 0.3333, 0.6667, 0.2177], ["Ga", 0.3333, 0.1667, 0.2177], ["Ga", 0.5, 0.5, 0.2177], ["Ga", 0.6667, 0.8333, 0.2177], ["Ga", 0.5, 0.0, 0.2177], ["Ga", 0.6667, 0.3333, 0.2177], ["Ga", 0.8333, 0.6667, 0.2177], ["Ga", 0.8333, 0.1667, 0.2177], ["N", 0.1667, 0.6667, 0.2311], ["N", 0.3333, 1.0, 0.2311], ["N", 0.1667, 0.1667, 0.2311], ["N", 0.3333, 0.5, 0.2311], ["N", 0.5, 0.8333, 0.2311], ["N", 0.5, 0.3333, 0.2311], ["N", 0.6667, 0.6667, 0.2311], ["N", 0.8333, 1.0, 0.2311], ["N", 0.6667, 0.1667, 0.2311], ["N", 0.8333, 0.5, 0.2311], ["N", 0.0, 0.8333, 0.2311], ["N", 1.0, 0.3333, 0.2311], ["H", 0.3333, 1.0, 0.2525], ["H", 0.1667, 0.1667, 0.2525], ["H", 0.3333, 0.5, 0.2525], ["H", 0.5, 0.8333, 0.2525], ["H", 0.6667, 0.6667, 0.2525], ["H", 0.6667, 0.1667, 0.2525], ["H", 0.8333, 0.5, 0.2525], ["H", 0.0, 0.8333, 0.2525], ["H", 1.0, 0.3333, 0.2525], ["O", 0.183, 0.8564, 0.8651], ["Al", 0.8714, 0.9971, 0.9465], ["O", 0.713, 0.8785, 0.6221], ["Al", 0.5668, 0.0086, 0.8967], ["N", 0.7161, 0.3211, 0.9626], ["Al", 0.5163, 0.366, 0.68], ["N", 0.5678, 0.7597, 0.7282], ["O", 0.1896, 0.0421, 0.8278], ["B", 0.3396, 0.2628, 0.649], ["O", 0.7547, 0.1084, 0.7234], ["O", 0.5499, 0.8615, 0.8188], ["B", 0.9, 0.9505, 0.8856], ["O", 0.1662, 0.3964, 0.6303], ["Al", 0.1547, 0.6815, 0.9496], ["N", 0.9124, 0.4191, 0.633], ["Al", 0.4421, 0.7687, 0.8483], ["N", 0.7987, 0.5019, 0.9114], ["Al", 0.5117, 0.1548, 0.7771], ["O", 0.275, 0.5215, 0.9108], ["Al", 0.7835, 0.1507, 0.758], ["O", 0.1044, 0.3261, 0.7118], ["Al", 0.6545, 0.6098, 0.6441], ["Al", 0.7116, 0.9725, 0.8408], ["Al", 0.209, 0.9066, 0.6861], ["Al", 0.5435, 0.4206, 0.7455], ["O", 0.8683, 0.0753, 0.7778], ["O", 0.6428, 0.103, 0.7812], ["Al", 0.2548, 0.0183, 0.7405], ["Al", 0.503, 0.1058, 0.6476], ["Al", 0.3163, 0.5177, 0.9451], ["Al", 0.169, 0.5567, 0.89], ["O", 0.3789, 0.412, 0.7349], ["N", 0.2683, 0.6932, 0.864], ["N", 0.5141, 0.3329, 0.8304], ["O", 0.7924, 0.512, 0.8025], ["O", 0.8207, 0.686, 0.6265], ["O", 0.175, 0.7243, 0.6771], ["Al", 0.2606, 0.3077, 0.7674], ["O", 0.6933, 0.5817, 0.7497], ["B", 0.2196, 0.7724, 0.8485], ["N", 0.1017, 0.8606, 0.7199], ["Al", 0.1024, 0.7348, 0.745], ["Al", 0.7122, 0.7446, 0.7423], ["O", 0.4275, 0.2161, 0.6576], ["O", 0.9279, 0.2238, 0.6776], ["O", 0.5428, 0.9923, 0.6259], ["B", 0.8377, 0.9347, 0.7886], ["O", 0.4559, 0.0874, 0.7436], ["O", 0.9918, 0.7929, 0.8105], ["O", 0.7634, 0.371, 0.8563], ["Al", 0.8252, 0.4936, 0.9499], ["O", 0.4032, 0.0218, 0.8009], ["O", 0.5633, 0.9501, 0.8639], ["O", 0.785, 0.6189, 0.9645], ["Al", 0.493, 0.9284, 0.7916], ["N", 0.7376, 0.6423, 0.8451], ["O", 0.3849, 0.8133, 0.7166], ["O", 0.4001, 0.9264, 0.9136], ["Al", 0.188, 0.0272, 0.8695], ["O", 0.1809, 0.9745, 0.9092], ["Al", 0.1712, 0.0016, 0.9454], ["Al", 0.8974, 0.8271, 0.8354], ["N", 0.8813, 0.1359, 0.6239], ["O", 0.2288, 0.1428, 0.7574], ["O", 0.0118, 0.0841, 0.7003], ["B", 0.6226, 0.6479, 0.8512], ["O", 0.129, 0.5882, 0.7305], ["O", 0.985, 0.4135, 0.88], ["B", 0.8515, 0.9981, 0.6251], ["O", 0.9217, 0.9959, 0.9123], ["O", 0.4918, 0.5541, 0.9606], ["Al", 0.7029, 0.4641, 0.834], ["Al", 0.2488, 0.6654, 0.7022], ["Al", 0.6312, 0.7749, 0.893], ["O", 0.0185, 0.9992, 0.9622], ["Al", 0.2532, 0.7771, 0.6442], ["O", 0.836, 0.1627, 0.8395], ["O", 0.191, 0.3748, 0.9628], ["N", 0.6365, 0.1971, 0.6769], ["O", 0.6978, 0.1817, 0.9089], ["Al", 0.4563, 0.8529, 0.9412], ["O", 0.5895, 0.872, 0.9171], ["O", 0.7254, 0.8395, 0.9625], ["O", 0.5466, 0.0076, 0.9617], ["O", 0.2794, 0.2248, 0.6234], ["O", 0.3749, 0.3871, 0.7964], ["B", 0.4686, 0.7977, 0.7372], ["O", 0.5915, 0.7006, 0.664], ["Al", 0.9844, 0.9116, 0.7033], ["Al", 0.5607, 0.8504, 0.6428], ["N", 0.8427, 0.9466, 0.8192], ["O", 0.1155, 0.2092, 0.8151], ["O", 0.963, 0.619, 0.7657], ["B", 0.4708, 0.3486, 0.8002], ["O", 0.118, 0.7902, 0.6237], ["O", 0.3134, 0.1377, 0.9611], ["O", 0.4974, 0.5312, 0.6243], ["Al", 0.9022, 0.4604, 0.785], ["O", 0.9976, 0.5445, 0.9629], ["Al", 0.806, 0.3639, 0.8918], ["O", 0.5546, 0.3375, 0.7136], ["O", 0.2964, 0.5539, 0.6855], ["O", 0.9797, 0.9153, 0.8691], ["Al", 0.9061, 0.3451, 0.8446], ["O", 0.1351, 0.6756, 0.9134], ["O", 0.1625, 0.8404, 0.961], ["O", 0.8901, 0.3415, 0.7571], ["O", 0.8031, 0.8087, 0.7071], ["O", 0.9664, 0.4033, 0.8121], ["N", 0.6929, 0.6702, 0.912], ["O", 0.2004, 0.8775, 0.7678], ["O", 0.3381, 0.9522, 0.6558], ["N", 0.8234, 0.8249, 0.7724], ["Al", 0.6671, 0.6675, 0.9499], ["B", 0.1625, 0.1523, 0.8342], ["Al", 0.9416, 0.146, 0.8119], ["Al", 0.6971, 0.1662, 0.9477], ["O", 0.3252, 0.0692, 0.7024], ["Al", 0.5063, 0.1564, 0.71], ["B", 0.0126, 0.2026, 0.6974], ["O", 0.6541, 0.9451, 0.6742], ["O", 0.9597, 0.9636, 0.6226], ["O", 0.8308, 0.127, 0.9594], ["O", 0.6724, 0.4769, 0.6617], ["Al", 0.9828, 0.3043, 0.6421], ["N", 0.3523, 0.3717, 0.6692], ["O", 0.145, 0.3678, 0.7665], ["B", 0.7461, 0.5865, 0.9074], ["Al", 0.2288, 0.8469, 0.8997], ["B", 0.4475, 0.2285, 0.8487], ["Al", 0.3391, 0.5223, 0.6488], ["Al", 0.7403, 0.1182, 0.688], ["O", 0.1746, 0.1789, 0.8622], ["O", 0.2296, 0.7866, 0.8209], ["Al", 0.0644, 0.4115, 0.7424], ["O", 0.6136, 0.2627, 0.6235], ["O", 0.3946, 0.135, 0.8677], ["N", 0.5295, 0.6763, 0.8623], ["Al", 0.199, 0.9133, 0.8038], ["N", 0.3667, 0.7018, 0.6322], ["O", 0.0497, 0.8949, 0.6694], ["O", 0.7706, 0.9189, 0.8742], ["Al", 0.8595, 0.6822, 0.783], ["Al", 0.9883, 0.8277, 0.6371], ["N", 0.3252, 0.6912, 0.9591], ["Al", 0.2923, 0.409, 0.7037], ["O", 0.4463, 0.8162, 0.7644], ["Al", 0.7401, 0.3602, 0.65], ["Al", 0.6493, 0.8066, 0.6947], ["N", 0.5385, 0.3258, 0.7773]]}, "definitions": "The barrier for holes is the channel's valence edge less the insulator's, and that for electrons is the insulator's conduction edge less the channel's. By our own rule, the glass's valence edge passes over one filled level for every 20 anions, which in oxides usually puts it 0.2 to 0.7 eV under the highest, and with nitrogen can put it further. Its conduction edge passes over up to as many empty levels that are spread over fewer than ten atoms.", "run_times": ["r²SCAN and HSE06 on the channel's crystal (4 atoms): 11 s on 16 vCPUs (Intel Xeon).", "melt, quench and vibrations of the glass with PET-MAD, 6 runs (130 atoms): 2,277 to 3,212 s each on 4 vCPUs (AMD EPYC).", "r²SCAN relaxation of the glass in the DFT code, 6 runs (130 atoms): 185 to 742 s each on 16 vCPUs (Intel Xeon).", "levels of the glass in the DFT code, once with HSE06 and twice with dielectric-dependent PBE0, 6 runs (130 atoms): 253 to 507 s each on 16 vCPUs (Intel Xeon).", "melt and quench of the insulator on the channel with PET-MAD, 10 runs (318 atoms): 1,314 to 1,953 s each on 16 vCPUs (AMD EPYC, Intel Xeon).", "r²SCAN relaxation of the stack in the DFT code, 10 runs (408 atoms): 375 to 2,450 s each on 16 vCPUs (Intel Xeon)."]}